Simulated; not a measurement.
{"formula": "RbNa2VS4", "space_group": "I-42m", "property": "orbital make-up of the electronic states", "method": {"name": "r²SCAN+rVV10, with Löwdin's projections of the states", "program": "our DFT code", "known_error": "In our tests on 61 crystals, our DFT code and VASP agreed within 0.05 eV on a centre and 1 point on a share nine times in ten, but another choice of orbitals often changes a share by 10 to 60% of itself, and typically moves a centre by 0.1 eV, or by 0.3 for an early metal's d and 0.7 for a metal's p."}, "notes": ["Our DFT code projects the states on free atoms' orbitals, made orthogonal by Löwdin's method, and our own script averages over energy, so counts and shares are approximate.", "A shell's centre is the mean energy of the middle 80% of its filled states, over all its element's atoms, and its marks are the means around their 10% and 90% points. Its count includes its share of the bonds, so a formally empty shell has one too.", "Energies are from the valence-band top, and states are counted down to −17 eV. A shell may have gaps between its marks, so its centre is a mean and needn't be a level. Weight in a distant band can pull a mark far out, and the centre too.", "The shares of the highest filled and the lowest empty state are means over any states that are degenerate with them. Those within 0.3 eV can differ, since a flatter band nearby can outweigh that state.", "The rest of the states lies in shells that aren't named, such as most elements' outer s, or in no orbital, as between the atoms. Most metals' empty p shells aren't projected on, so their neighbours' counts and shares take in part of that weight.", "These states are calculated without spin–orbit coupling, which would split Rb 4p.", "The remaining notes are on the crystal's structure and ground state.", "The gap in r²SCAN+rVV10 is typically 20 to 30% too narrow, by our tests."], "values": {"filled_shells": {"Rb 4p": {"electrons_per_atom": 6.0, "centre_eV": -9.79, "lower_mark_eV": -10.0, "upper_mark_eV": -9.7}, "V 3d": {"electrons_per_atom": 3.7, "centre_eV": -2.15, "lower_mark_eV": null, "upper_mark_eV": -1.6}, "S 3p": {"electrons_per_atom": 4.9, "centre_eV": -1.54, "lower_mark_eV": -2.6, "upper_mark_eV": -0.3}}, "shares_within_0.3_eV_of_the_valence_band_top_percent": {"S 3p": 98, "V 3d": 1, "the rest": 2}, "shares_within_0.3_eV_of_the_conduction_band_bottom_percent": {"V 3d": 71, "S 3p": 17, "the rest": 12}, "shares_of_the_highest_filled_state_percent": {"S 3p": 99, "the rest": 1}, "shares_of_the_lowest_empty_state_percent": {"V 3d": 76, "S 3p": 9, "the rest": 15}}, "structure": {"cell": {"a": 7.078, "c": 8.362}, "sites": [["Rb", "2a", 0, 0, 0], ["Na", "4d", 0, 0.5, 0.25], ["V", "2b", 0, 0, 0.5], ["S", "8i", 0.1777, 0.1777, 0.3548]], "relaxed_in": "r²SCAN+rVV10", "starting_structure": "a calculated one from the Alexandria database"}, "ground_state": {"method": "r²SCAN+rVV10", "program": "our DFT code", "energy_above_hull_meV_per_atom": 37, "magnetic_order": "none"}, "notes_on_the_results": {"notes": ["Part of V 3d lies far down, among the s bands, which pull its lower mark down to −5.0 eV, so that isn't given as a value.", "The highest energy at which Rb 4p holds most of the states is −9.61 eV, and the next band begins 6.75 eV above that."]}, "run_times": {"this_property": ["Our DFT code, r²SCAN+rVV10 single point with density of states (8 atoms, 5×5×5 k-mesh, 11×11×11 k-mesh for the density of states): 15 s on 16 vCPUs (Intel Xeon)."]}}